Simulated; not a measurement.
{"formula": "RbAuGeSe3", "space_group": "C2/m", "property": "relaxed structure and formation energy", "method": {"name": "r²SCAN+rVV10", "program": "dft"}, "notes": ["A learned potential took the relaxation's first steps, and DFT finished it. No distortion of lower symmetry was looked for, except any that an order of spins or orbitals brings, so the crystal may be unstable against one.", "The values with spin–orbit coupling rest on a further run, with no atom moved. All the others leave it out.", "The hull is built from a list of measured and predicted phases of these elements, in the same method. Most of those were relaxed by a learned potential and then loosely by DFT, which in a few left the potential's cell as it was.", "In our tests the cohesive energies of 22 transition metals missed by 0.4 eV per atom on average, and a compound carries its elements' errors in proportion.", "A label such as Se1 counts that element's sites, in the structure's order.", "The formation energy is relative to bcc Rb, fcc Au, diamond Ge and trigonal Se.", "Our list of phases has no other structure of this formula, so none was compared.", "The gap in r²SCAN+rVV10 is typically 20 to 30% too narrow, by our tests."], "structure": {"cell": {"a": 13.469, "b": 7.494, "c": 7.622, "beta": 108.54}, "sites": [["Rb", "4i", 0.1471, 0, 0.7394], ["Au", "4g", 0, 0.2184, 0], ["Ge", "4i", 0.4236, 0, 0.6193], ["Se", "4i", 0.3892, 0, 0.2887], ["Se", "8j", 0.1372, 0.2311, 0.2955]], "relaxed_in": "r²SCAN+rVV10", "before_relaxation": {"source": "a calculated one from the Alexandria database", "space_group": "C2/m", "cell": {"a": 13.759, "b": 7.68, "c": 8.151, "beta": 108.88}, "sites": [["Rb", "4i", 0.1483, 0, 0.7256], ["Au", "4g", 0, 0.2292, 0], ["Ge", "4i", 0.4319, 0, 0.6247], ["Se", "4i", 0.3835, 0, 0.3089], ["Se", "8j", 0.1267, 0.2346, 0.2907]]}}, "values": {"formation_energy_eV_per_atom": -0.609, "energy_above_hull_meV_per_atom": 14, "cohesive_energy_eV_per_atom": 3.41, "band_gap_eV": 1.11, "gap_is_direct": false, "least_direct_gap_eV": 1.2, "density_g_per_cm3": 5.39, "volume_Å3_per_atom": 30.39, "magnetic_order": "none", "formation_energy_with_spin_orbit_eV_per_atom": -0.601, "band_gap_with_spin_orbit_eV": 1.09, "least_direct_gap_with_spin_orbit_eV": 1.19, "dimensions_of_bonding": 3, "is_polar": false, "nearest_neighbours_Å": {"Ge–Se": 2.34, "Au–Se": 2.42, "Rb–Au": 3.61}, "neighbours": {"Rb": "2 Au at 3.61 Å, 9 Se at 3.61 to 4.41 Å, 1 Ge at 4.11 Å and 1 Rb at 4.45 Å [2 more Se at 4.62 Å]", "Au": "2 Se at 2.42 Å (176° apart), 1 Au at 3.27 Å, 2 Ge at 3.47 Å and 2 Rb at 3.61 Å", "Ge": "4 Se (2 at 2.34, 1 at 2.39 and 1 at 2.41 Å) [GeSe₄ tetrahedron, angles 98 to 119°]", "Se1": "2 Ge at 2.39 and 2.41 Å (82° apart) and 2 Rb at 3.78 Å", "Se2": "1 Ge at 2.34 Å, 1 Au at 2.42 Å (Ge–Se–Au 93°) and 3 Rb (1 at 3.61, 1 at 3.77 and 1 at 4.13 Å)"}, "shortest_distances_of_other_pairs_Å": {"Ge–Ge": 3.15}, "lowest_mixture_of_other_formulas": [{"formula": "Rb2Ge2Se5", "space_group": "C2/c", "share_of_atoms": 0.75, "formation_energy_eV_per_atom": -0.811, "structure_is_from": "the Materials Project"}, {"formula": "AuSe", "space_group": "C2/m", "share_of_atoms": 0.167, "formation_energy_eV_per_atom": -0.088, "structure_is_from": "the Materials Project"}, {"formula": "Au", "share_of_atoms": 0.083}], "energy_above_that_mixture_meV_per_atom": 14}, "notes_on_the_results": {"notes": ["Through its 4 Se, Ge shares an edge with 1 Ge. That count leaves out Rb and Au.", "No moments survive from a start with parallel spins.", "The band gap is indirect, from a point near k = (0.07, 0, 0.07) to the zone-boundary point k = (0, 0, 0.5). The least direct gap lies at Γ. Here k is in the reciprocal axes of the conventional cell."], "on_the_method": {"known_error": "On compounds with a large volume per atom in our tests, it missed measured formation enthalpies by 0.06 eV per atom and volumes by 1.7% on average. Its competing phases and elements may have used any of our builds. Put on one zero, their energies agreed within 0.13 meV per atom in nine of ten, but about one magnetic run in fifty ended in another state."}}, "run_times": {"relaxation_and_ground_state": ["The learned potential PET-MAD, first guess at the structure, which DFT may not use (12 atoms): 13 s on 4 vCPUs (AMD EPYC).", "r²SCAN+rVV10 single point, 2 runs (12 atoms, 3×3×3 k-mesh): 13 s and 33 s (spin-polarised) on 4 vCPUs (Intel Xeon).", "r²SCAN+rVV10 single point (12 atoms, 100 k-points): 7 s on 16 vCPUs (AMD EPYC).", "r²SCAN+rVV10 relaxation (12 atoms, 3×3×3 k-mesh, 7 steps): 8 s on 16 vCPUs (AMD EPYC).", "r²SCAN+rVV10 single point with band energies (12 atoms, 3×3×3 k-mesh, bands at 62 k-points): 10 s on 16 vCPUs (Intel Xeon).", "r²SCAN+rVV10 single point with band energies, 2 runs (12 atoms, 3×3×3 k-mesh): 8 s (bands at 11 k-points) and 18 s (bands at 10 k-points) on 4 vCPUs (AMD EPYC).", "r²SCAN+rVV10+SOC single point with band energies (12 atoms, 3×3×3 k-mesh, bands at 11 k-points): 8 s on 16 vCPUs (AMD EPYC).", "Together these used 14 vCPU-minutes."]}}